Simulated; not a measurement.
{"material": "amorphous SiO₂/largely crystalline HfO₂ with an oxide layer of Lu, at 3.6×10¹⁴ cations/cm²", "family": "thinner and thicker dipole layers between amorphous silica and largely crystalline hafnia", "design": {"dopant": "Lu", "codopant": null, "share": 50, "cations": 4}, "added_cations_1e14_per_cm2": {"Lu": 3.63}, "method": "Learned potentials made this structure. NEP89 quenched the two films, and PET-MAD relaxed them, and then, with every mass set to 25 u, melted the middle of the stack at 5000 K, held it at 3200 K for 4.5 ps, cooled it to 1400 K in 9 ps and then to 100 K, and relaxed it. r²SCAN at 500 eV (PAW, Γ point, dipole correction) then relaxed it for up to 12 steps, towards 0.12 eV/Å. Atoms tagged 0 stayed where the potentials put them, and those tagged 2 moved as one body. The undoped stacks' and crystalline oxides' values were calculated beforehand in the DFT code, with the same PAW files. A threshold shift is the vacuum step of a blank, which is the same stack with a layer of HfO₂, less this stack's. The blank's layer has as many cations as this one. What HSE06 adds to the blank is taken from a blank with eight. No cell was tested for whether bonds still join the silica to the hafnia.", "check_against_measurements": "At this dose the method failed its check. With La, Al and Y, mean shifts from the blank were 0.165 V off, where predicting no shift gives 0.166, though the three came out in the measured order. From the stack with no layer, which wasn't the check's zero, they were 0.05 V off. The measured values were interpolated or scaled from other doses, and the other elements and quantities are unchecked at this one. No measured shift was compared for Lu.", "limits": "There is no silicon channel, gate metal or fixed charge, and the layer was put at the interface by hand. The potentials have no explicit long-range electrostatics. PET-MAD's energies favour large dipoles more than r²SCAN's do, so it probably exaggerates differences between layers. The slab's free faces can set its gap. The melt's height is fixed by an assumed volume for each oxide, which the added thickness mostly repeats.", "note": "This is one small glass. Its step scatters from glass to glass by 0.6 to 1.2 V, depending on the layer, so only the mean of many is a prediction. A state's shares are as the DFT code divides it among the atoms, and another division would give other shares.", "zero_of_the_shifts": "The blank only adds HfO₂ to HfO₂, which should shift nothing, yet its vacuum step lies 0.21 ± 0.05 V from that of the stack with no layer, for an unknown cause. So the zero of these shifts is unsure by about that much, and those from the blank were mostly more negative than the measured ones. This layer's mean shift is negative from the blank and positive from the stack with no layer, so the calculation doesn't show which way it moves a threshold.", "threshold_shift_of_all_cells_V": {"mean": -0.047, "standard_error": 0.087, "cells": 128, "mean_from_the_stack_with_no_layer": 0.166}, "r2SCAN": {"vacuum_step_hafnia_less_silica_eV": -0.12, "slab_gap_eV": 3.742, "highest_filled_state_shares": {"O": 0.95, "Si": 0.0, "Hf": 0.05, "Lu": 0.0}, "lowest_empty_state_shares": {"O": 0.58, "Si": 0.12, "Hf": 0.15, "Lu": 0.15}, "threshold_shift_V": -0.543, "largest_force_left_eV_per_angstrom": 0.114, "dopants": {"Lu": {"effective_coordination_number": 4.87, "oxygen_bond_angstrom": 2.188, "share_of_its_oxygens_on_Si": 0.56, "share_of_its_oxygens_on_Hf": 0.67}}, "Si_O_Si_bridges": 41, "oxygens_on_one_Si": 14, "O_O_bonds": 0}, "structure_from_the_learned_potentials": {"cell_angstrom": [10.5, 10.5, 28.0], "elements": "O O O O O O O O O Si O O Si Si O Si Si Si O O O O O O O Si O O O O O Si O O O O O O O O O O Si Si Si O Si O O O Si O O O Si Si O O Si Si Si O Si O Si Si O O Si O Si Si O Hf O O Hf Hf Hf O O Hf Hf O O O O Hf O O O O Hf Hf Hf Hf Hf O O O O Hf Hf O O O Hf O Hf O O O Hf Hf O O Hf O O Hf O Hf O O O Hf Hf O O O O O O Hf O O O O O O O O O O Lu Lu Lu O O O Lu O O O", "tags": "0110111011010100010100100010011100100001110011011111110100010000010011112111221212211112112211111122211222221222112122222212122111112212221211111111111111", "positions_angstrom": [[2.528, 2.356, 8.024], [2.784, 7.634, 11.183], [7.933, 8.859, 10.278], [9.384, 2.866, 5.751], [5.908, 8.475, 17.436], [0.574, 5.298, 11.918], [6.424, 7.984, 13.442], [5.701, 1.542, 8.409], [4.104, 2.129, 10.751], [1.745, 8.218, 10.041], [9.777, 0.232, 6.02], [0.118, 8.016, 10.298], [1.121, 2.605, 8.798], [1.139, 0.466, 10.818], [4.651, 5.591, 5.481], [5.046, 5.304, 8.635], [5.757, 1.38, 6.796], [9.495, 9.216, 10.017], [10.267, 6.33, 7.836], [4.087, 1.486, 13.388], [6.161, 8.542, 8.139], [0.676, 4.146, 8.641], [4.932, 5.988, 12.14], [8.3, 8.687, 6.469], [2.06, 7.514, 8.622], [2.782, 2.344, 6.405], [10.112, 10.421, 10.938], [6.246, 7.569, 5.696], [6.214, 5.723, 7.604], [2.187, 5.854, 16.56], [1.924, 9.839, 9.928], [9.527, 5.625, 11.637], [2.756, 3.814, 5.717], [6.211, 10.37, 6.322], [6.798, 2.472, 10.796], [10.495, 1.789, 7.956], [9.468, 9.701, 8.475], [2.093, 6.323, 6.312], [4.251, 1.66, 6.183], [5.312, 8.388, 10.779], [1.109, 1.994, 10.256], [6.852, 6.496, 9.997], [6.706, 8.83, 6.642], [8.045, 3.649, 6.337], [4.333, 7.067, 11.044], [2.089, 0.741, 12.089], [3.29, 5.213, 6.3], [2.001, 5.546, 14.02], [6.688, 2.976, 13.336], [4.327, 6.326, 9.623], [3.181, 1.966, 12.175], [5.517, 3.994, 9.507], [8.51, 1.167, 12.714], [8.864, 6.969, 12.292], [1.117, 7.121, 7.35], [7.061, 1.672, 12.276], [1.428, 1.684, 5.756], [7.371, 4.934, 5.509], [9.78, 4.975, 8.603], [1.31, 4.445, 13.1], [6.162, 5.963, 5.998], [6.855, 2.518, 6.361], [9.676, 9.382, 6.904], [8.59, 4.231, 7.777], [10.389, 1.69, 6.324], [6.591, 8.078, 9.727], [3.717, 4.89, 7.83], [0.492, 8.458, 6.659], [2.257, 6.731, 15.123], [9.239, 5.379, 10.06], [5.438, 2.346, 9.827], [7.962, 7.42, 13.634], [3.739, 9.146, 22.519], [5.814, 1.858, 18.525], [10.023, 2.762, 17.708], [1.217, 7.949, 15.192], [1.99, 2.745, 22.089], [1.991, 7.994, 22.086], [5.406, 9.705, 13.503], [7.242, 6.705, 22.455], [3.847, 0.28, 18.858], [3.739, 5.33, 20.988], [5.49, 7.993, 22.087], [9.208, 10.407, 16.697], [8.934, 4.757, 16.128], [5.314, 1.031, 16.823], [4.038, 2.896, 18.437], [0.244, 0.081, 20.988], [4.266, 9.82, 15.07], [2.202, 0.002, 16.901], [0.238, 3.896, 22.512], [5.489, 9.461, 20.699], [2.243, 1.439, 18.36], [3.601, 4.322, 17.082], [5.434, 6.806, 18.332], [8.983, 1.134, 18.315], [8.898, 4.533, 18.075], [7.224, 5.582, 18.791], [0.241, 6.706, 22.455], [3.742, 1.456, 22.461], [1.991, 4.21, 20.697], [8.769, 0.207, 14.531], [1.794, 6.817, 18.41], [8.993, 9.464, 20.695], [1.992, 1.483, 20.507], [8.994, 6.735, 20.501], [8.99, 2.743, 22.082], [0.241, 9.148, 22.513], [8.526, 3.979, 14.336], [7.238, 3.894, 22.508], [5.487, 1.482, 20.501], [7.242, 1.454, 22.452], [4.323, 9.62, 17.066], [0.594, 9.448, 16.38], [5.49, 6.732, 20.503], [0.379, 0.495, 18.845], [5.489, 2.744, 22.082], [8.99, 4.213, 20.694], [8.996, 1.485, 20.499], [0.24, 5.329, 20.987], [1.993, 6.732, 20.503], [7.241, 0.078, 20.986], [7.534, 2.844, 18.21], [3.74, 3.897, 22.514], [8.774, 8.623, 14.335], [7.239, 5.33, 20.986], [3.74, 0.079, 20.992], [3.473, 7.972, 18.016], [6.702, 0.214, 14.553], [3.749, 7.207, 14.8], [3.656, 5.535, 18.834], [8.638, 2.217, 15.218], [1.993, 9.458, 20.695], [8.992, 7.996, 22.083], [5.228, 5.667, 16.742], [3.74, 6.705, 22.458], [0.241, 1.455, 22.458], [5.488, 4.211, 20.692], [0.56, 8.203, 17.898], [7.241, 9.146, 22.512], [7.185, 0.34, 18.909], [6.053, 0.439, 12.032], [0.184, 5.392, 18.801], [7.494, 5.916, 14.231], [0.347, 2.388, 15.726], [5.26, 5.863, 14.588], [5.318, 1.989, 14.943], [0.118, 3.733, 13.999], [8.573, 4.454, 12.26], [2.122, 2.834, 16.819], [6.648, 4.858, 11.279], [0.277, 0.458, 14.811], [2.384, 3.373, 12.505], [4.456, 3.893, 15.25]]}, "structure_after_r2SCAN": {"cell_angstrom": [10.5, 10.5, 28.0], "elements": "O O O O O O O O O Si O O Si Si O Si Si Si O O O O O O O Si O O O O O Si O O O O O O O O O O Si Si Si O Si O O O Si O O O Si Si O O Si Si Si O Si O Si Si O O Si O Si Si O Hf O O Hf Hf Hf O O Hf Hf O O O O Hf O O O O Hf Hf Hf Hf Hf O O O O Hf Hf O O O Hf O Hf O O O Hf Hf O O Hf O O Hf O Hf O O O Hf Hf O O O O O O Hf O O O O O O O O O O Lu Lu Lu O O O Lu O O O", "tags": "0110111011010100010100100010011100100001110011011111110100010000010011112111221212211112112211111122211222221222112122222212122111112212221211111111111111", "positions_angstrom": [[2.528, 2.356, 8.024], [2.834, 7.644, 11.164], [7.968, 8.889, 10.288], [9.384, 2.866, 5.751], [6.276, 8.608, 17.298], [0.733, 5.304, 11.76], [6.653, 8.064, 13.309], [5.701, 1.542, 8.409], [4.197, 2.128, 10.706], [1.785, 8.232, 10.039], [9.777, 0.232, 6.02], [0.158, 8.022, 10.273], [1.121, 2.605, 8.798], [1.198, 0.48, 10.821], [4.651, 5.591, 5.481], [5.046, 5.304, 8.635], [5.757, 1.38, 6.796], [9.533, 9.225, 10.022], [10.267, 6.33, 7.836], [4.256, 1.471, 13.282], [6.161, 8.542, 8.139], [0.676, 4.146, 8.641], [5.044, 6.01, 12.078], [8.3, 8.687, 6.469], [2.06, 7.514, 8.622], [2.782, 2.344, 6.405], [10.179, 10.411, 10.944], [6.246, 7.569, 5.696], [6.214, 5.723, 7.604], [2.497, 6.018, 16.405], [1.97, 9.853, 9.914], [9.677, 5.678, 11.591], [2.756, 3.814, 5.717], [6.211, 10.37, 6.322], [6.946, 2.558, 10.706], [10.495, 1.789, 7.956], [9.468, 9.701, 8.475], [2.093, 6.323, 6.312], [4.251, 1.66, 6.183], [5.349, 8.429, 10.773], [1.118, 2.006, 10.256], [6.908, 6.542, 9.972], [6.706, 8.83, 6.642], [8.045, 3.649, 6.337], [4.389, 7.089, 11.027], [2.183, 0.779, 12.055], [3.29, 5.213, 6.3], [2.157, 5.674, 13.87], [6.833, 3.045, 13.225], [4.366, 6.372, 9.592], [3.3, 1.98, 12.126], [5.544, 4.019, 9.505], [8.743, 1.335, 12.626], [9.093, 7.045, 12.251], [1.117, 7.121, 7.35], [7.264, 1.752, 12.191], [1.428, 1.684, 5.756], [7.371, 4.934, 5.509], [9.78, 4.975, 8.603], [1.488, 4.529, 12.99], [6.162, 5.963, 5.998], [6.855, 2.518, 6.361], [9.676, 9.382, 6.904], [8.59, 4.231, 7.777], [10.389, 1.69, 6.324], [6.63, 8.112, 9.725], [3.717, 4.89, 7.83], [0.492, 8.458, 6.659], [2.495, 6.864, 14.954], [9.245, 5.397, 10.048], [5.537, 2.37, 9.817], [8.18, 7.526, 13.572], [4.098, 9.319, 22.379], [6.163, 2.026, 18.396], [10.335, 2.93, 17.602], [1.473, 8.096, 15.04], [2.35, 2.918, 21.949], [2.35, 8.167, 21.946], [5.62, 9.778, 13.364], [7.601, 6.878, 22.315], [4.195, 0.434, 18.722], [4.099, 5.503, 20.848], [5.85, 8.166, 21.947], [9.535, 10.558, 16.584], [9.277, 4.894, 16.033], [5.692, 1.15, 16.703], [4.368, 3.032, 18.276], [0.603, 0.253, 20.848], [4.574, 9.916, 14.991], [2.53, 0.169, 16.751], [0.597, 4.068, 22.372], [5.848, 9.633, 20.559], [2.588, 1.584, 18.22], [3.897, 4.471, 16.955], [5.795, 6.943, 18.191], [9.314, 1.293, 18.21], [9.253, 4.702, 17.983], [7.569, 5.754, 18.643], [0.6, 6.879, 22.315], [4.101, 1.628, 22.321], [2.35, 4.382, 20.557], [9.001, 0.337, 14.456], [2.143, 6.98, 18.274], [9.352, 9.637, 20.555], [2.352, 1.656, 20.367], [9.353, 6.908, 20.361], [9.35, 2.916, 21.942], [0.6, 9.32, 22.373], [8.743, 4.09, 14.306], [7.597, 4.067, 22.368], [5.846, 1.654, 20.361], [7.601, 1.627, 22.312], [4.687, 9.753, 16.974], [0.918, 9.611, 16.248], [5.85, 6.905, 20.363], [0.723, 0.666, 18.7], [5.848, 2.917, 21.942], [9.349, 4.385, 20.554], [9.355, 1.657, 20.359], [0.599, 5.502, 20.847], [2.352, 6.904, 20.363], [7.6, 0.251, 20.846], [7.865, 3.026, 18.126], [4.1, 4.07, 22.374], [8.98, 8.747, 14.249], [7.599, 5.502, 20.846], [4.1, 0.252, 20.852], [3.834, 8.117, 17.892], [6.939, 0.326, 14.357], [3.977, 7.319, 14.556], [3.997, 5.678, 18.69], [8.84, 2.329, 15.17], [2.352, 9.631, 20.555], [9.351, 8.169, 21.943], [5.519, 5.819, 16.591], [4.099, 6.877, 22.318], [0.6, 1.628, 22.318], [5.847, 4.384, 20.552], [0.932, 8.382, 17.772], [7.6, 9.318, 22.372], [7.52, 0.504, 18.769], [6.286, 0.504, 11.879], [0.553, 5.558, 18.664], [7.724, 6.04, 14.202], [0.614, 2.523, 15.634], [5.496, 5.961, 14.452], [5.504, 2.056, 14.817], [0.31, 3.833, 13.902], [8.733, 4.533, 12.253], [2.41, 2.994, 16.692], [6.792, 4.882, 11.247], [0.524, 0.608, 14.661], [2.554, 3.418, 12.451], [4.726, 3.997, 15.129]]}, "run_times": ["melt and quench of 2 cells with the learned potential PET-MAD, 64 runs (154 atoms): 1,735 to 4,875 s each on 4 vCPUs (AMD EPYC, Intel Xeon).", "r²SCAN relaxation, 128 runs (154 atoms): 93 to 988 s each on 16 vCPUs (AMD EPYC, Intel Xeon).", "HSE06 single point, 4 runs (154 atoms): 385 to 633 s each on 16 vCPUs (AMD EPYC, Intel Xeon)."]}